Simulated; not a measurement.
{"formula": "FeIr5", "space_group": "P2/m", "property": "Mössbauer parameters", "of": {"nucleus": "193Ir"}, "method": {"name": "r²SCAN", "program": "dft", "known_error": "These runs use the DFT code's usual PAW data, as the ground state did."}, "notes": ["The hyperfine field rests on the calculated magnetic order, leaves out its orbital and dipolar parts, which can be as large, and isn't given as a value. It has hardly been tested at this nucleus, and may be several times off.", "Spin–orbit coupling is left out, which can move the gradients at and beside Ir. In our tests it moved some heavy elements' by next to nothing, and Bi's in Bi₂Se₃ by over half.", "The gradients are those of the magnetic state, whose order, uneven filling of the orbitals or slight distortion can give a site a gradient or an asymmetry that the structure's symmetry forbids.", "The line was fitted to shifts from −2.26 to +0.26 mm/s, so one outside that range may be further off.", "The remaining notes are on the crystal's structure and ground state.", "r²SCAN puts the magnetic metals Cr, Fe and Co too low in energy beside many of their compounds, so one that has been made can seem unstable, most of all where that element is among its competing phases.", "r²SCAN can give a metal moments that are too large, or that the real one lacks, and can choose the wrong order."], "caution": "Some of these results are doubtful; see the notes after them.", "values": {"sites": {"Ir1": {"isomer_shift_mm_per_s": 0.34, "quadrupole_splitting_mm_per_s": 0.77, "Vzz_1e21_V_per_m2": 4.99, "asymmetry": 0.07, "Vzz_axis": "at 40° to its shortest bond (to Ir)", "contact_hyperfine_field_T": null}, "Ir2": {"isomer_shift_mm_per_s": 0.21, "quadrupole_splitting_mm_per_s": -0.55, "Vzz_1e21_V_per_m2": -3.51, "asymmetry": 0.38, "Vzz_axis": "at 62° to its shortest bond (to Ir)", "contact_hyperfine_field_T": null}, "Ir3": {"isomer_shift_mm_per_s": 0.19, "quadrupole_splitting_mm_per_s": 0.35, "Vzz_1e21_V_per_m2": 2.21, "asymmetry": 0.27, "Vzz_axis": "at 58° to its shortest bond (to Fe)", "contact_hyperfine_field_T": null}}, "mean_isomer_shift_mm_per_s": 0.23}, "structure": {"cell": {"a": 4.665, "b": 2.71, "c": 6.617, "beta": 90.54}, "sites": [["Fe", "1a", 0, 0, 0], ["Ir", "1e", 0.5, 0.5, 0], ["Ir", "2m", 0.3353, 0, 0.6701], ["Ir", "2n", 0.1638, 0.5, 0.3287]], "relaxed_in": "r²SCAN", "starting_structure": "a calculated one from the Alexandria database"}, "ground_state": {"method": "r²SCAN", "program": "dft", "energy_above_hull_meV_per_atom": 17, "magnetic_order": "antiferromagnetic"}, "notes_on_the_results": {"notes": ["The parameters are for atoms at rest. Velocities are for the γ ray of 73 keV. The splitting has the sign of eQVzz, for the ground level's tabulated quadrupole moment Q of +751 mb (Stone, IAEA, INDC(NDS)-0833, 2021). A site's number counts its element's sites in the structure's order.", "At Ir1 the calculation gives a contact hyperfine field of zero.", "At Ir2 the calculation gives a contact hyperfine field of size 8.8 T.", "At Ir3, a coarser mesh of k-points changes the quadrupole splitting by 0.03 mm/s.", "At Ir3 the calculation gives a contact hyperfine field of size 25.9 T.", "By Löwdin's projections in the DFT code, Ir1's d orbitals hold 7.93 electrons, and dxy + dx²−y² − (dxz + dyz)/2 − dz² is +0.04, with z along the axis of Vzz; Ir2's d orbitals hold 7.88 electrons, and dxy + dx²−y² − (dxz + dyz)/2 − dz² is 0.00, with z along the axis of Vzz; Ir3's d orbitals hold 7.93 electrons, and dxy + dx²−y² − (dxz + dyz)/2 − dz² is +0.04, with z along the axis of Vzz. These counts move charge from anions to cations, so they compare only between sites with like neighbours, and to about 0.03 electron. A positive imbalance makes Vzz more positive, but uneven p orbitals, which aren't counted, often outweigh it.", "The isomer shift is against Ir metal, from the density at the nucleus by a straight line that is fitted to the measured shifts of 7 sites. So few sites make the known error itself unsure, and five of them are complex ions, which we calculated in salts of our own choice."]}, "run_times": {"this_property": ["r²SCAN single point with electric field gradients (12 atoms, 1,120 k-points, spin-polarised): 53 s on 16 vCPUs (AMD EPYC).", "r²SCAN single point with electric field gradients on a coarser k-mesh as a check (12 atoms, 520 k-points, spin-polarised): 29 s on 16 vCPUs (Intel Xeon).", "r²SCAN single point (12 atoms, 520 k-points, spin-polarised): 40 s on 16 vCPUs (AMD EPYC).", "Together these used 33 vCPU-minutes."]}}